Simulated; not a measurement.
{"formula": "CoMn5S8", "space_group": "F-43m", "property": "electric field gradients and quadrupole couplings", "method": {"name": "r²SCAN", "program": "dft", "known_error": "In our tests on 74 crystals, none a known magnet or with a U, 83 quadrupole couplings lay typically 10% from the measured ones, but small ones can be far off, and in four salts with nearly degenerate d orbitals Fe's Mössbauer splittings were mostly 1.6 to 3 times too large."}, "notes": ["The gradients are for atoms at rest. Vzz is the tensor's principal value of largest size. A coupling is the size of eQVzz/h, for the isotope's tabulated quadrupole moment Q (Stone, IAEA, INDC(NDS)-0833, 2021). A site's number counts its element's sites in the structure's order.", "The gradients are those of the magnetic state, whose order, uneven filling of the orbitals or slight distortion can give a site a gradient or an asymmetry that the structure's symmetry forbids. Where it makes a site's atoms differ, the largest is given. An NQR line leaves out the hyperfine field of that order, which would split it.", "The remaining notes are on the crystal's structure and ground state.", "Without a U, r²SCAN can turn an insulating sulfide or selenide with moments into a metal, as r²SCAN did GaV₄S₈ in our tests, though most such metals had no gap in HSE06 either.", "r²SCAN can give a metal moments that are too large, or that the real one lacks, and can choose the wrong order.", "r²SCAN's large moments on Mn made several metals' volumes over 5% too large in our tests."], "caution": "Some of these results are doubtful; see the notes after them.", "values": {"sites": {"Co": {"Vzz_1e21_V_per_m2": 0.0}, "Mn1": {"Vzz_1e21_V_per_m2": 0.0}, "Mn2": {"Vzz_1e21_V_per_m2": -0.47, "asymmetry": 0.0, "Vzz_axis": "along ⟨111⟩", "isotope": "55Mn", "quadrupole_coupling_size_MHz": 3.79, "highest_NQR_line_MHz": 1.14}, "S1": {"Vzz_1e21_V_per_m2": -1.98, "asymmetry": 0.0, "isotope": "33S", "quadrupole_coupling_size_MHz": 3.32, "highest_NQR_line_MHz": 1.66}, "S2": {"Vzz_1e21_V_per_m2": -0.55, "asymmetry": 0.0, "isotope": "33S", "quadrupole_coupling_size_MHz": 0.923, "highest_NQR_line_MHz": 0.461}}}, "structure": {"cell": {"a": 10.029}, "sites": [["Co", "4a", 0, 0, 0], ["Mn", "4c", 0.25, 0.25, 0.25], ["Mn", "16e", 0.6249, 0.6249, 0.6249], ["S", "16e", 0.3841, 0.3841, 0.3841], ["S", "16e", 0.8697, 0.8697, 0.8697]], "relaxed_in": "r²SCAN", "starting_structure": "a calculated one from the Alexandria database"}, "ground_state": {"method": "r²SCAN", "program": "dft", "energy_above_hull_meV_per_atom": 23, "magnetic_order": "ferrimagnetic"}, "notes_on_the_results": {"notes": ["At Mn2, a coarser mesh of k-points changes the gradient by 6%.", "By Löwdin's projections, Mn2's d orbitals hold 5.35 electrons, and dxy + dx²−y² − (dxz + dyz)/2 − dz² is −0.02, with z along the axis of Vzz. These counts move charge from anions to cations, so they compare only between sites with like neighbours, and to about 0.03 electron. A positive imbalance makes Vzz more positive, but uneven p orbitals, which aren't counted, often outweigh it.", "At S1 and S2, a coarser mesh of k-points may change the gradient by up to a quarter, or by 0.04 × 10²¹ V/m² where it is small.", "The remaining notes are on the crystal's structure and ground state.", "Against the structure on which the magnetic orders were first compared, the lowest one's relaxation shifts atoms by up to 0.04 Å."]}, "run_times": {"this_property": ["r²SCAN single point with electric field gradients (14 atoms, 9×9×9 k-mesh, spin-polarised): 38 s on 16 vCPUs (AMD EPYC).", "r²SCAN single point with electric field gradients (14 atoms, 7×7×7 k-mesh, spin-polarised): 82 s on 4 vCPUs (AMD EPYC).", "r²SCAN single point (14 atoms, 7×7×7 k-mesh, spin-polarised): 82 s on 4 vCPUs (AMD EPYC).", "Together these used 21 vCPU-minutes."]}}